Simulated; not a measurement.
{"formula": "BaPt2InSn", "space_group": "P2_1/m", "property": "surface energy and work function", "of": {"face": "(1 0 0)", "termination": "Pt, with BaIn at 0.29 Å beneath it as cut"}, "method": {"name": "r²SCAN on a slab", "program": "dft"}, "notes": ["The cut breaks 12.0 Ba–Pt (3.19 to 3.69 Å), 8.0 Ba–Sn (3.77 Å), 4.0 Ba–In (3.67 Å), 4.0 In–In (3.36 Å), 4.0 Pt–In (2.81 Å), 4.0 Pt–Pt (2.94 Å) and 4.0 Pt–Sn (2.72 Å) bonds per nm², for the two new faces together.", "The slab is bare and stoichiometric. A learned potential (PET-OMat) chose its cut and starting positions, from which r²SCAN relaxed it.", "The values leave out spin–orbit coupling."], "caution": "Some of these results are doubtful; see the notes after them.", "values": {"surface_energy_J_per_m2": null, "work_function_eV": null}, "structure": {"cell": {"a": 4.891, "b": 4.713, "c": 10.594, "beta": 92.58}, "sites": [["Ba", "2e", 0.2351, 0.25, 0.2447], ["Pt", "2e", 0.2695, 0.25, 0.633], ["Pt", "2e", 0.8202, 0.25, 0.0034], ["In", "2e", 0.756, 0.25, 0.502], ["Sn", "2e", 0.3058, 0.25, 0.8889]], "relaxed_in": "r²SCAN", "starting_structure": "a calculated one from the Open Quantum Materials Database", "slab": {"atoms": 30, "thickness_A": 14.7, "surface_cell": {"a": 4.71, "b": 10.59, "gamma": 90.0}}}, "ground_state": {"method": "r²SCAN", "program": "dft", "energy_above_hull_meV_per_atom": 0, "magnetic_order": "none"}, "notes_on_the_results": {"notes": ["More than 3.5 Å below the face, neighbouring atoms move 1.2 Å against each other as the slab relaxes, so it may no longer be a piece of this crystal. So its figures are unreliable, and none is given as a value."], "on_the_method": {"known_error": "None applies, since it gives no value."}}, "run_times": {"this_property": ["The learned potential PET-OMat, first guess at the structure, which DFT may not use (10 atoms): 13 s on 4 vCPUs (AMD EPYC).", "The learned potential PET-OMat, screening and relaxations of candidate slabs, 4 runs (at most 112 atoms): from 31 s (1 face) to 4.0 min (15 faces) on 16 vCPUs, summing to 6.2 min.", "r²SCAN relaxation in a fixed cell, 5 runs (cell with vacuum): from 30 s (10 atoms, 64 k-points, 4 steps) to 2.2 min (30 atoms, 32 k-points, 6 steps) on 16 vCPUs, summing to 6.3 min.", "r²SCAN single point, 9 runs: from 29 s (20 atoms, 448 k-points) to 1.9 min (30 atoms, 72 k-points, cell with vacuum) on 16 vCPUs, summing to 11 min.", "Together these used 6.2 vCPU-hours.", "These runs were for 5 cuts of its faces together."]}}